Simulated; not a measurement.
{"formula": "Ca3Si2As4", "space_group": "P2_1/c", "property": "surface energy and band edges", "of": {"face": "(1 4 1)", "termination": "3 Si, with Si at 0.10 Å beneath it as cut"}, "method": {"name": "r²SCAN on a slab", "program": "dft", "known_error": "In our r²SCAN tests on ten faces, ionisation energies were 0.8 eV too low on average and up to 1.7 (MgO and ZnO), and seven faces' affinities 0.4 eV off on average and up to 1.2; the surface energy is untested."}, "notes": ["The cut breaks 8.4 Ca–As (2.95 to 3.17 Å) and 2.8 Si–As (2.33 to 2.39 Å) bonds per nm², for the two new faces together.", "The slab is bare and stoichiometric. A learned potential (PET-OMat) chose its cut and starting positions, from which r²SCAN relaxed it, with its middle held. A reconstruction may have been missed.", "The remaining notes are on the crystal's structure and ground state.", "The gap in r²SCAN is typically 20 to 30% too narrow, by our tests."], "caution": "Some of these results are doubtful; see the notes after them.", "structure": {"cell": {"a": 7.285, "b": 17.685, "c": 7.149, "beta": 111.63}, "sites": [["Ca", "4e", 0.2192, 0.1838, 0.0128], ["Ca", "4e", 0.2549, 0.0602, 0.5114], ["Ca", "4e", 0.2612, 0.5595, 0.5027], ["Si", "4e", 0.2121, 0.6296, 0.0298], ["Si", "4e", 0.3153, 0.7402, 0.9203], ["As", "4e", 0.0082, 0.5616, 0.7522], ["As", "4e", 0.0385, 0.687, 0.2227], ["As", "4e", 0.4967, 0.1972, 0.7716], ["As", "4e", 0.4977, 0.5678, 0.2417]], "relaxed_in": "r²SCAN", "starting_structure": "a measured one from the Crystallography Open Database", "slab": {"atoms": 216, "thickness_A": 17.9, "surface_cell": {"a": 11.94, "b": 24.0, "gamma": 90.8}}}, "values": {"surface_energy_J_per_m2": 0.63, "ionisation_energy_eV": 4.34, "electron_affinity_eV": 3.22, "gap_at_face_eV": 1.12, "tensile_surface_stress_averaged_over_directions_N_per_m": 0.4, "outer_atoms_move_out_from_slab_middle_A": {"Si": {"least": -1.07, "greatest": -0.67}}}, "ground_state": {"method": "r²SCAN", "program": "dft", "energy_above_hull_meV_per_atom": 0, "magnetic_order": "none"}, "notes_on_the_results": {"notes": ["Relaxing forms new Si–As bonds of 2.51 Å in place of severed ones.", "It moves Si atoms by up to 1.1 Å, so the values are of a face that has rearranged, and may no longer end as it was cut.", "A calculation of the band edges in HSE06 failed.", "The remaining notes are on the crystal's structure and ground state.", "Learned potentials relaxed some other structures of this formula and put them higher, and DFT didn't calculate them, so one may still be lower."]}, "run_times": {"this_property": ["The learned potential PET-OMat, first guess at the structure, which DFT may not use (36 atoms): 10 s on 4 vCPUs (AMD EPYC).", "The learned potential PET-OMat, screening and relaxations of candidate slabs, 4 runs: from 10 s (at most 128 atoms) to 5.5 min (at most 128 atoms, 13 faces) on 16 vCPUs (AMD EPYC), summing to 9.4 min.", "r²SCAN relaxation in a fixed cell, 5 runs (cell with vacuum): from 86 s (36 atoms, 9 k-points, 3 steps) to 19 min (144 atoms, 2 k-points, 5 steps) on 16 vCPUs (AMD EPYC), summing to 30 min.", "r²SCAN relaxation in a fixed cell (216 atoms, 2 k-points, cell with vacuum, 6 steps): 28 min on 32 vCPUs (AMD EPYC).", "r²SCAN single point, 10 runs: from 12 s (36 atoms, 18 k-points) to 11 min (144 atoms, 2 k-points, cell with vacuum) on 16 vCPUs, summing to 23 min.", "r²SCAN single point (36 atoms, 4 k-points, cell with vacuum): 29 s on 4 vCPUs (AMD EPYC).", "r²SCAN single point (216 atoms, 2 k-points, cell with vacuum): 4.5 min on 32 vCPUs (AMD EPYC).", "r²SCAN single point with band energies, 3 runs: from 16 s (36 atoms, 20 k-points, bands at 1 k-point) to 12 min (108 atoms, 6 k-points, bands at 17 k-points, cell with vacuum) on 16 vCPUs (AMD EPYC), summing to 17 min.", "r²SCAN single point with band energies (216 atoms, 2 k-points, bands at 10 k-points, cell with vacuum): 45 min on 32 vCPUs (Intel Xeon).", "r²SCAN single point with band energies (36 atoms, 10 k-points, bands at 1 k-point): 30 s on 4 vCPUs (AMD EPYC).", "HSE06 single point with band energies (36 atoms, 10 k-points, bands at 1 k-point): 4.0 min on 32 vCPUs (AMD EPYC).", "HSE06 single point (72 atoms, 2 k-points, cell with vacuum): 48 min on 32 vCPUs (AMD EPYC).", "HSE06 single point (36 atoms, 4 k-points, cell with vacuum): 19 min on 16 vCPUs (Intel Xeon).", "HSE06 single point, out of memory (144 atoms, 2 k-points, cell with vacuum): 87 s on 16 vCPUs (AMD EPYC).", "Together these used 95 vCPU-hours.", "These runs were for 3 cuts of its faces together."]}}